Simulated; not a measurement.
{"formula": "MgCrBO4", "space_group": "Pnma", "property": "lattice thermal conductivity", "of": {"temperature_K": 300}, "method": {"name": "the phonons' Boltzmann equation with three-phonon, four-phonon and isotope scattering but none by spins, and wave-like tunnelling between branches, on forces from r²SCAN+U", "program": "The DFT code, phono3py 4.13 and FourPhonon 1.3, with our own scripts for the force constants", "known_error": "In our test of r²SCAN near 300 K on 44 crystals that are bonded in three dimensions, it lay typically 13% above single crystals' measured values and 50% above polycrystals', and one in ten was off by a factor of 2. None of those was a metal or a magnet, or held hydrogen."}, "notes": ["The conductivity is a mean over directions, for the perfect lattice as it is at 0 K, whether or not that survives to this temperature.", "The force constants were fitted to the forces in 50 randomly displaced supercells, with Born charges found by perturbation theory with PBEsol+U, on the crystal as relaxed in that, with a U of 2.8 eV on Cr.", "The forces are those of the antiferromagnetic state that was calculated, at 0 K. Heat that the spins carry is left out, and so is their scattering of phonons. That scattering would lower the lattice's part, above all where the spins are disordered. In our test at 300 K, MnF₂, MnO and MnTe, and NiO and Fe₂O₃ with a U, came out at 0.7 to 1.4 times their measured conductivities, but Cr₂O₃ at 3.4 times.", "The strongest bonds set the cubic forces' share, which says little of a loosely held atom.", "The carriers' medians are weighted by the heat that each mode carries, and that of the free path needn't be the product of the other two. These medians follow whichever modes still carry the heat, so more scattering can raise them.", "The carriers' speed along a direction is only its part that way, and the figures that name no direction are of the mean.", "Branches are counted from the lowest at each wavevector.", "The phonons' mesh has 189 wavevectors, and a listed mode's share of the heat is that of all its equivalent wavevectors together. The modes nearest Γ also stand for the longer waves that the mesh misses, so their shares, and those of the lowest frequencies, depend on the mesh.", "Tunnelling between branches is in the conductivity, and is left out of the shares of the heat and of the medians.", "The crystal is taken as perfectly ordered, and any mixing of its elements on one kind of site, as in a solid solution, would usually lower the conductivity, and greatly if their masses differ widely.", "An element's sites are numbered in the order in which the structure lists them.", "The heat capacity and the diffusivity too are the vibrations' alone.", "Wavevectors q are in the reciprocal axes of the conventional cell.", "The remaining notes are on the crystal's structure and ground state.", "In our tests on oxides, the gap in r²SCAN with a U missed measured ones by 0.5 eV on average, and was about as often too wide as too narrow.", "r²SCAN+U can choose the wrong magnetic order, or give one to a crystal that really has none."], "values": {"conductivity_W_per_m_K": 22, "conductivity_by_axis_W_per_m_K": {"a": 12, "b": 26, "c": 28}, "isotopically_pure_conductivity_W_per_m_K": 22, "conductivity_in_100_nm_grains_W_per_m_K": 13, "conductivity_by_axis_within_one_100_nm_grain_W_per_m_K": {"a": 6.5, "b": 16, "c": 16}, "frequency_below_which_heat_is_carried_in_100_nm_grains_cm-1": {"50%": 152, "90%": 279}, "percent_of_heat_by_the_lowest_three_branches_in_100_nm_grains": 50, "lattice_thermal_diffusivity_mm2_per_s": 7.7, "isochoric_heat_capacity_MJ_per_m3_K": 2.83, "heat_carriers": {"median_free_path_nm": 52, "median_speed_km_per_s": 4.9, "median_lifetime_ps": 9.8, "percent_of_heat_capacity_that_carries_half_the_heat": 1.2}, "heat_carriers_along_the_best_direction": {"median_speed_km_per_s": 4.1, "median_lifetime_ps": 9.8, "percent_of_heat_capacity_that_carries_half_the_heat": 0.77}, "heat_carriers_along_the_worst_direction": {"median_speed_km_per_s": 3.6, "median_lifetime_ps": 14, "percent_of_heat_capacity_that_carries_half_the_heat": 0.3}, "frequency_below_which_heat_is_carried_cm-1": {"50%": 115, "90%": 234}, "percent_of_heat_by_frequency_cm-1": {"0 to 100": 40, "100 to 150": 25, "150 to 200": 19, "200 to 250": 9, "250 to 300": 3, "over 300": 5}, "percent_of_heat_by_branch": {"1": 17, "2": 27, "3": 19, "4": 7, "5": 9, "6": 3, "7 to 84": 18}, "modes_that_carry_the_most_heat": [{"branch": 3, "at": "q = (0, 0, 1/9)", "equivalent_wavevectors": 2, "frequency_cm-1": 84, "speed_km_per_s": 9.9, "lifetime_ps": 44, "percent_of_heat": 5.3}, {"branch": 2, "at": "q = (0, 1/7, 1/9)", "equivalent_wavevectors": 4, "frequency_cm-1": 62, "speed_km_per_s": 5.2, "lifetime_ps": 81, "percent_of_heat": 5.1}, {"branch": 3, "at": "q = (0, 1/7, 0)", "equivalent_wavevectors": 2, "frequency_cm-1": 72, "speed_km_per_s": 8.6, "lifetime_ps": 44, "percent_of_heat": 4.0}, {"branch": 2, "at": "q = (1/3, 0, 1/9)", "equivalent_wavevectors": 4, "frequency_cm-1": 74, "speed_km_per_s": 5.0, "lifetime_ps": 53, "percent_of_heat": 3.8}, {"branch": 3, "at": "q = (0, 1/7, 1/9)", "equivalent_wavevectors": 4, "frequency_cm-1": 114, "speed_km_per_s": 9.5, "lifetime_ps": 12, "percent_of_heat": 2.4}, {"branch": 3, "at": "q = (1/3, 0, 0)", "equivalent_wavevectors": 2, "frequency_cm-1": 89, "speed_km_per_s": 7.5, "lifetime_ps": 21, "percent_of_heat": 2.3}, {"branch": 2, "at": "q = (1/3, 1/7, 1/9)", "equivalent_wavevectors": 8, "frequency_cm-1": 85, "speed_km_per_s": 4.9, "lifetime_ps": 20, "percent_of_heat": 2.2}, {"branch": 5, "at": "q = (1/3, 1/7, 1/9)", "equivalent_wavevectors": 8, "frequency_cm-1": 139, "speed_km_per_s": 7.9, "lifetime_ps": 7.2, "percent_of_heat": 2.0}], "heat_capacity_weighted_anharmonic_linewidth_percent_of_frequency": 0.7, "cubic_forces_at_classical_thermal_displacements_percent_of_harmonic": 12, "four_phonon_percent_of_heat_carrying_phonons_scattering": 2, "tunnelling_percent_of_conductivity": 2}, "structure": {"cell": {"a": 9.939, "b": 5.792, "c": 4.424}, "sites": [["Mg", "4c", 0.2244, 0.25, 0.4886], ["Cr", "4a", 0, 0, 0], ["B", "4c", 0.4088, 0.25, 0.9162], ["O", "4c", 0.0509, 0.25, 0.7268], ["O", "4c", 0.4124, 0.25, 0.245], ["O", "8d", 0.1544, 0.5437, 0.2786]], "relaxed_in": "r²SCAN+U (U = 1 eV on Cr)", "starting_structure": "a guess, made by putting other elements into another crystal's structure, and relaxing or resizing it with learned potentials"}, "ground_state": {"method": "r²SCAN+U", "program": "dft", "energy_above_hull_meV_per_atom": 0, "magnetic_order": "antiferromagnetic"}, "notes_on_the_results": {"notes": ["The conductivity would be 3% higher without four-phonon scattering, and unchanged in the relaxation-time approximation.", "Our own correction for the longest sound waves, which phono3py's mesh samples poorly, gives 15% of the conductivity.", "The grains' walls are taken to scatter every phonon. The conductivity in grains includes 0.44 W/(m K) of tunnelling, which was calculated again with the walls' scattering added to the modes' widths. The values by axis within one grain include tunnelling.", "By the fitted force constants, the lowest optical mode at Γ is 118 cm⁻¹, moving the atoms mostly along b, with 50% of its kinetic energy on Cr and 40% on O (15% on O3 and 14% on O1); and the lowest mode of the waves that double the cell, at q = (1/2, 0, 0), is 75 cm⁻¹, moving the atoms mostly along b, with 42% of its kinetic energy on O (20% on O3 and 11% on O1), 38% on Cr and 13% on Mg. A mode can be low because its atoms are heavy, so these shares needn't show which atom is held most loosely.", "A separate calculation of its harmonic spectrum, by frozen waves, found no imaginary mode at its own wavevectors."]}, "run_times": {"this_property": ["Drawing of randomly displaced supercells: 3 s on 4 vCPUs (AMD EPYC).", "r²SCAN+U single point, 54 runs (spin-polarised): from 18 s (112 atoms, 4 k-points) to 46 s (140 atoms, 6 k-points) on 16 vCPUs, summing to 27 min.", "PBEsol+U single point (28 atoms, 40 k-points, spin-polarised): 19 s on 4 vCPUs (AMD EPYC).", "PBEsol+U single point (28 atoms, 150 k-points, spin-polarised): 17 s on 16 vCPUs (AMD EPYC).", "PBEsol+U relaxation (28 atoms, 40 k-points, spin-polarised, 5 steps): 14 s on 16 vCPUs (AMD EPYC).", "PBEsol+U single point with band energies, 3 runs (28 atoms, 150 k-points, spin-polarised): from 18 s (bands at 17 k-points) to 35 s (bands at 109 k-points) on 16 vCPUs (AMD EPYC), summing to 73 s.", "PBEsol+U DFPT permittivity and Born charges with their ground state (28 atoms, 40 k-points, further k-points of its own for the field's response, spin-polarised): 49 s on 16 vCPUs (AMD EPYC).", "phono3py and FourPhonon, phonon Boltzmann transport with three-phonon scattering and randomly sampled four-phonon processes, after a fit of force constants to given forces (28 atoms, 189 three-phonon q-points): 7.3 min on 16 vCPUs (AMD EPYC).", "Together these used 9.9 vCPU-hours."]}}